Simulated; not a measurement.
{"formula": "SiP2O7", "space_group": "Pa-3", "property": "the optical frequencies, with the atoms that move in each", "method": {"name": "lattice dynamics at Γ, starting from the crystal as relaxed in PBEsol", "program": "our DFT code", "run_in": "PBEsol", "as_run": ["Our DFT code calculated the vibrations at Γ by perturbation theory in PBEsol, for the relaxed crystal."], "in_general": "The harmonic frequencies at the zone centre of the primitive cell are calculated in the ground state's own method and magnetic order, for a metal or an insulator. They leave out the longitudinal shift, anharmonicity and the rest of the zone, so they can't show that a crystal is stable. Against 15 or more crystals' measurements, r²SCAN's and HSE06's highest frequency was typically 2 or 3% off, more if soft. Our DFT code gives the force constants, or VASP the forces on displaced atoms, from which our own scripts take them. The scripts impose the crystal's symmetry and the acoustic sum rule, and find the modes.", "caveats": ["This is the small average cell, with straight P–O–P links. The real cubic crystal has a cell 27 times as large, in which most are bent."]}, "notes": ["Our DFT code calculated the vibrations at Γ by perturbation theory in PBEsol, for the relaxed crystal."], "structure": {"cell": {"a": 7.69}, "sites": [["Si", "4a", 0, 0, 0], ["P", "8c", 0.3805, 0.3805, 0.3805], ["O", "4b", 0.5, 0.5, 0.5], ["O", "24d", 0.061, 0.694, 0.3969]], "relaxed_in": "PBEsol", "starting_structure": "a calculated one from the Materials Project"}, "values": {"lowest_optical_vibration_at_Γ_in_cm⁻¹": 91, "highest_vibration_at_Γ_without_the_longitudinal_shift_in_cm⁻¹": 1327}, "notes_on_the_results": {"notes": ["Optical vibrations at Γ in cm⁻¹, each with the element that has the largest share of its kinetic energy: 91 (×2, 85% O), 98 (×3, 99% O), 108 (76% O), 108 (×3, 85% O), 132 (×3, 92% O), 178 (69% O), 198 (×3, 72% O), 220 (×3, 95% O), 230 (×2, 86% O), 240 (×2, 65% O), 240 (92% O), 257 (×3, 81% O), 260 (×3, 90% O), 314 (×3, 59% O), 355 (×3, 85% O), 361 (×3, 53% O), 364 (×3, 92% O), 368 (97% O), 383 (×2, 93% O), 385 (×2, 63% O), 389 (×3, 88% O), 413 (×3, 88% O), 415 (×2, 91% O), 419 (×3, 58% O), 419 (50% O), 420 (×3, 82% O), 425 (×3, 65% O), 528 (×2, 57% O), 544 (×3, 67% O), 558 (×3, 50% P), 595 (55% Si), 615 (×3, 53% Si), 639 (×3, 45% Si), 650 (×2, 44% Si), 666 (×3, 41% Si), 685 (80% P), 702 (×3, 74% P), 1027 (82% O), 1028 (×3, 80% O), 1115 (×2, 64% O), 1118 (×3, 62% O), 1163 (×3, 87% O), 1169 (×3, 90% O), 1173 (×3, 69% O), 1173 (96% O), 1177 (×2, 64% O), 1188 (×3, 66% O), 1222 (91% O), 1327 (×3, 69% O). In a polar crystal these are the transverse frequencies.", "Each element's frequency in cm⁻¹, if one of its atoms moved in every primitive cell, all in step, with the other atoms held, as a root mean square over sites and directions: Si 524, P 751 and O 661. The root mean square of all the frequencies at Γ, with the three acoustic ones as zero, is 668 cm⁻¹."]}, "run_times": {"this_calculation": ["Our DFT code, PBEsol DFPT Γ-point phonons with their ground state (40 atoms, 3×3×3 k-mesh): 28 s on 16 vCPUs (AMD EPYC)."]}}